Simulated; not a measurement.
{"formula": "Ba2MgZrSe5", "space_group": "Cmc2_1", "property": "relaxed structure and formation energy", "method": {"name": "r²SCAN+rVV10", "program": "dft"}, "notes": ["A learned potential took the relaxation's first steps, and DFT finished it. No distortion of lower symmetry was looked for, except any that an order of spins or orbitals brings, so the crystal may be unstable against one.", "The hull is built from a list of measured and predicted phases of these elements, in the same method. Most of those were relaxed by a learned potential and then loosely by DFT, which in a few left the potential's cell as it was.", "In our tests the cohesive energies of 22 transition metals missed by 0.4 eV per atom on average, and a compound carries its elements' errors in proportion.", "A label such as Ba1 counts that element's sites, in the structure's order.", "The formation energy is relative to bcc Ba, hcp Mg, ω-Zr (lower in r²SCAN+rVV10 than its usual form) and trigonal Se.", "Our list of phases has no other structure of this formula, so none was compared."], "caution": "Some of these results are doubtful; see the notes after them.", "structure": {"cell": {"a": 4.189, "b": 18.417, "c": 13.256}, "sites": [["Ba", "4a", 0, 0.1082, 0], ["Ba", "4a", 0, 0.1295, 0.3767], ["Mg", "4a", 0, 0.4437, 0.2363], ["Zr", "4a", 0, 0.2114, 0.6672], ["Se", "4a", 0, 0.0637, 0.6296], ["Se", "4a", 0, 0.2833, 0.0335], ["Se", "4a", 0, 0.3057, 0.3058], ["Se", "4a", 0, 0.3524, 0.6836], ["Se", "4a", 0, 0.4978, 0.9049]], "relaxed_in": "r²SCAN+rVV10", "before_relaxation": {"source": "a calculated one from the Alexandria database", "space_group": "Cmc2_1", "cell": {"a": 4.237, "b": 18.694, "c": 13.462}, "sites": [["Ba", "4a", 0, 0.1078, 0], ["Ba", "4a", 0, 0.1283, 0.3754], ["Mg", "4a", 0, 0.4403, 0.2344], ["Zr", "4a", 0, 0.2125, 0.6647], ["Se", "4a", 0, 0.0657, 0.6277], ["Se", "4a", 0, 0.2826, 0.0318], ["Se", "4a", 0, 0.3038, 0.3019], ["Se", "4a", 0, 0.3524, 0.6821], ["Se", "4a", 0, 0.4995, 0.9012]]}}, "values": {"formation_energy_eV_per_atom": -1.919, "energy_above_hull_meV_per_atom": 38, "cohesive_energy_eV_per_atom": 4.78, "band_gap_eV": 1.03, "gap_is_direct": false, "least_direct_gap_eV": 1.09, "density_g_per_cm3": 5.1, "volume_Å3_per_atom": 28.41, "magnetic_order": "none", "dimensions_of_bonding": 3, "is_polar": true, "nearest_neighbours_Å": {"Mg–Se": 2.48, "Zr–Se": 2.61, "Ba–Se": 3.17}, "neighbours": {"Ba1": "8 Se at 3.18 to 3.68 Å", "Ba2": "8 Se at 3.17 to 3.56 Å", "Mg": "4 Se (1 at 2.48, 2 at 2.53 and 1 at 2.70 Å) [MgSe₄, with angles of 96, 98, 112 and 122°]", "Zr": "6 Se at 2.61 to 2.80 Å [ZrSe₆ octahedron, angles 82 to 99°]", "Se1": "2 Mg at 2.53 Å, 1 Zr at 2.77 Å and 2 Ba at 3.56 and 3.60 Å", "Se2": "2 Zr at 2.75 Å (99° apart) and 3 Ba (1 at 3.26 and 2 at 3.36 Å)", "Se3": "1 Mg at 2.70 Å, 2 Zr at 2.80 Å and 3 Ba (1 at 3.38 and 2 at 3.68 Å)", "Se4": "1 Zr at 2.61 Å and 4 Ba (2 at 3.29 and 2 at 3.32 Å)", "Se5": "1 Mg at 2.48 Å and 4 Ba (2 at 3.17 and 2 at 3.18 Å)"}, "shortest_distances_of_other_pairs_Å": {"Mg–Zr": 3.66}, "lowest_mixture_of_other_formulas": [{"formula": "Ba4ZrSe6", "space_group": "R-3c", "share_of_atoms": 0.407, "formation_energy_eV_per_atom": -2.215, "structure_is_by_analogy": true}, {"formula": "BaZrSe3", "space_group": "Pnma", "share_of_atoms": 0.37, "formation_energy_eV_per_atom": -1.963, "structure_is_from": "the Materials Project"}, {"formula": "MgSe", "space_group": "Fm-3m", "share_of_atoms": 0.222, "formation_energy_eV_per_atom": -1.473, "structure_is_from": "the Materials Project"}], "energy_above_that_mixture_meV_per_atom": 38}, "notes_on_the_results": {"notes": ["Through its 8 Se, Ba1 shares faces with 3 Ba, edges with 3 Ba, 2 Mg and 3 Zr, and corners with 4 Ba, 2 Mg and 3 Zr. Through its 8 Se, Ba2 shares faces with 3 Ba and 1 Zr, edges with 3 Ba and 2 Zr, and corners with 4 Ba, 5 Mg and 2 Zr. Through its 4 Se, Mg shares edges with 2 Ba and 2 Zr, and corners with 7 Ba and 2 Mg (Mg–Se–Mg 112°). Through its 6 Se, Zr shares a face with 1 Ba, edges with 5 Ba, 2 Mg and 2 Zr, and corners with 5 Ba.", "No moments survive from a start with parallel spins.", "The band gap is indirect, from Γ to the zone-boundary point k = (0, 1, 0). The least direct gap lies at Γ. Here k is in the reciprocal axes of the conventional cell.", "At its size, the gap in r²SCAN+rVV10 is typically 20 to 40% too narrow, by our tests, and can be under half the real one."], "on_the_method": {"known_error": "On compounds with a large volume per atom in our tests, it missed measured formation enthalpies by 0.06 eV per atom and volumes by 1.7% on average. Its competing phases and elements may have used any of our builds. Put on one zero, their energies agreed within 0.13 meV per atom in nine of ten, but about one magnetic run in fifty ended in another state."}}, "run_times": {"relaxation_and_ground_state": ["The learned potential PET-MAD, first guess at the structure, which DFT may not use (18 atoms): 12 s on 4 vCPUs (AMD EPYC).", "r²SCAN+rVV10 single point (18 atoms, 20 k-points, spin-polarised): 37 s on 4 vCPUs (AMD EPYC).", "r²SCAN+rVV10 single point (18 atoms, 80 k-points): 24 s on 16 vCPUs (AMD EPYC).", "r²SCAN+rVV10 relaxation (18 atoms, 20 k-points, 6 steps): 19 s on 16 vCPUs (AMD EPYC).", "r²SCAN+rVV10 single point with band energies (18 atoms, 20 k-points, bands at 48 k-points): 20 s on 16 vCPUs (AMD EPYC).", "r²SCAN+rVV10 single point with band energies (18 atoms, 20 k-points, bands at 8 k-points): 25 s on 4 vCPUs (AMD EPYC).", "Together these used 22 vCPU-minutes."]}}